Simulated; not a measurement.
{"formula": "TbPO4", "space_group": "I4_1/amd", "property": "the electronic and static permittivities, Born charges and optical vibrations at Γ", "method": {"name": "the dielectric response, starting from the crystal as relaxed in RPBE", "program": "our DFT code", "run_in": "RPBE", "as_run": ["Our DFT code calculated the response to a field and the vibrations at Γ by perturbation theory in RPBE, for the relaxed crystal."], "by_quantity": ["birefringence: RPBE, of the electrons alone, at long wavelengths; in size", "refractive index: RPBE, of the electrons alone, at long wavelengths"], "in_general": "Perturbation theory gives the electronic permittivity and, except in most magnets, the Born charges. Where it can't take the ground state's functional, another stands in. Harmonic vibrations give the ions' part. Against measurements, r²SCAN's electronic permittivity was typically 5% off (HSE06's 2%), at worst 31% high or 66% low, and the top frequency 3%. Across 120 crystals, r²SCAN's static permittivity was typically 4% off below 20, and 21% above. Our DFT code gives the electrons' response and force constants. A repeat uses VASP. Our own scripts take slopes where runs give only forces or Berry phases, impose symmetry and sum rules, find the modes, and apply Gonze and Lee's formulas.", "caveats": ["Our PAW files hold the 4f electrons of Tb in the core, as those of a trivalent ion, so its 4f moments and levels are left out unless a method treats that shell by name."]}, "notes": ["Our DFT code calculated the response to a field and the vibrations at Γ by perturbation theory in RPBE, for the relaxed crystal."], "values": {"electronic_permittivity": 3.25, "static_permittivity": 10.0, "refractive_index": 1.802, "birefringence": 0.128, "lowest_optical_vibration_at_Γ_in_cm⁻¹": 123, "highest_vibration_at_Γ_without_the_longitudinal_shift_in_cm⁻¹": 988, "highest_vibration_at_Γ_with_the_longitudinal_shift_in_cm⁻¹": 1113}, "structure": {"origin_choice": 2, "cell": {"a": 7.097, "c": 6.113}, "sites": [["Tb", "4a", 0, 0.75, 0.125], ["P", "4b", 0, 0.25, 0.375], ["O", "16h", 0, 0.0778, 0.2152]], "relaxed_in": "RPBE", "starting_structure": "a measured one from the Crystallography Open Database"}, "notes_on_the_results": {"notes": ["Electronic permittivity ε∞, with the ions held: 3.09 in the plane of a and b and 3.56 along c, with a mean of 3.25. Well below the gap and above the vibrations, the mean gives a refractive index of 1.802, and the birefringence is 0.128, with the higher index for a field along c.", "Born charges in e, as means over directions: Tb +4.00, P +3.67 (principal values +3.27, +3.27 and +4.46), O −1.92 (principal values −2.95, −1.81 and −0.99).", "Static permittivity, with the ions free and the cell held: 9.72 in the plane of a and b and 10.6 along c, with a mean of 10.0. Of the 6.77 that the ions add to the mean, 3.64 comes from the vibration at 168 cm⁻¹ (kinetic energy 46% O, 36% Tb and 18% P), 1.94 from that at 246 cm⁻¹ (54% O and 36% Tb) and 0.54 from that at 922 cm⁻¹ (57% O and 43% P). The polar vibrations' mean frequency, weighted by what each adds and taken over inverse squares, is 203 cm⁻¹.", "Optical vibrations at Γ, without the longitudinal shift, run from 123 to 988 cm⁻¹, and number 33. The lowest one's kinetic energy is 85% Tb, and the highest one's 53% O and 47% P. With the field that a long polar wave brings, the highest frequency in any direction is 1113 cm⁻¹."]}, "run_times": {"this_calculation": ["Our DFT code, RPBE DFPT Γ-point phonons, permittivity and Born charges with their ground state (12 atoms, 4×4×4 k-mesh): 2.3 min on 4 vCPUs (AMD EPYC)."]}}